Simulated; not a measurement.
{"formula": "KTlPb2Br6", "space_group": "R3", "property": "relaxed structure and formation energy", "method": {"name": "r²SCAN+rVV10", "program": "dft"}, "notes": ["A learned potential took the relaxation's first steps, and DFT finished it. No distortion of lower symmetry was looked for, except any that an order of spins or orbitals brings, so the crystal may be unstable against one.", "The values with spin–orbit coupling rest on a further run, with no atom moved. All the others leave it out. In our tests on four compounds of Pb, formation energies lay 0.12 eV per atom below measured enthalpies on average without the coupling, and 0.03 below with it.", "The hull is built from a list of measured and predicted phases of these elements, in the same method. Most of those were relaxed by a learned potential and then loosely by DFT, which in a few left the potential's cell as it was.", "Without spin–orbit coupling, which lowers free atoms of Tl, Pb, Bi and Po, the cohesive energy is too high.", "A label such as Pb1 counts that element's sites, in the structure's order.", "The formation energy is relative to bcc K, hcp Tl, fcc Pb and solid Br₂.", "Our list of phases has no other structure of this formula, so none was compared.", "Without spin–orbit coupling, the gap in r²SCAN+rVV10 of a halide of Tl or Pb is typically about 10% too narrow.", "With spin–orbit coupling a gap in r²SCAN+rVV10 is usually too narrow, so it needn't be nearer the real one than the gap without."], "values": {"formation_energy_eV_per_atom": -1.187, "energy_above_hull_meV_per_atom": 52, "cohesive_energy_eV_per_atom": 3.02, "band_gap_eV": 2.93, "gap_is_direct": false, "least_direct_gap_eV": 2.96, "density_g_per_cm3": 5.06, "volume_Å3_per_atom": 37.33, "magnetic_order": "none", "formation_energy_with_spin_orbit_eV_per_atom": -1.112, "band_gap_with_spin_orbit_eV": 1.81, "least_direct_gap_with_spin_orbit_eV": 1.82, "dimensions_of_bonding": 3, "is_polar": true, "nearest_neighbours_Å": {"Pb–Br": 3.0, "K–Br": 3.25, "Tl–Br": 3.3}, "neighbours": {"K": "6 Br (3 at 3.25 and 3 at 3.37 Å)", "Tl": "6 Br (3 at 3.30 and 3 at 3.38 Å)", "Pb1": "6 Br (3 at 3.00 and 3 at 3.01 Å) [PbBr₆ octahedron, angles 85 to 98°]", "Pb2": "6 Br (3 at 3.00 and 3 at 3.02 Å) [PbBr₆ octahedron, angles 85 to 100°]", "Br1": "2 Pb at 3.00 Å, 1 Tl at 3.30 Å and 1 K at 3.37 Å", "Br2": "2 Pb at 3.01 and 3.02 Å, 1 K at 3.25 Å and 1 Tl at 3.38 Å"}, "lowest_mixture_of_other_formulas": [{"formula": "KPb2Br5", "space_group": "P2_1/c", "share_of_atoms": 0.667, "formation_energy_eV_per_atom": -1.308, "structure_is_from": "the Materials Project"}, {"formula": "Tl3PbBr5", "space_group": "P2_12_12_1", "share_of_atoms": 0.3, "formation_energy_eV_per_atom": -1.0, "structure_is_from": "the Materials Project"}, {"formula": "KBr", "space_group": "Fm-3m", "share_of_atoms": 0.033, "formation_energy_eV_per_atom": -1.979, "structure_is_from": "the Materials Project"}], "energy_above_that_mixture_meV_per_atom": 52}, "structure": {"cell": {"a": 8.083, "c": 19.793}, "sites": [["K", "3a", 0, 0, 0], ["Tl", "3a", 0, 0, 0.5022], ["Pb", "3a", 0, 0, 0.285], ["Pb", "3a", 0, 0, 0.7838], ["Br", "9b", 0.0212, 0.6167, 0.5446], ["Br", "9b", 0.0247, 0.397, 0.0462]], "relaxed_in": "r²SCAN+rVV10", "before_relaxation": {"source": "a calculated one from the Alexandria database", "space_group": "R3", "cell": {"a": 8.115, "c": 20.805}, "sites": [["K", "3a", 0, 0, 0], ["Tl", "3a", 0, 0, 0.4989], ["Pb", "3a", 0, 0, 0.2896], ["Pb", "3a", 0, 0, 0.79], ["Br", "9b", 0.0168, 0.614, 0.5485], ["Br", "9b", 0.0178, 0.3981, 0.0487]]}}, "notes_on_the_results": {"notes": ["Through its 6 Br, Tl shares a face with 1 Pb, edges with 3 Pb, and corners with 3 Pb. Through its 6 Br, Pb1 shares a face with 1 Tl, and corners with 3 Tl and 6 Pb (Pb–Br–Pb 142 to 145°). Through its 6 Br, Pb2 shares edges with 3 Tl, and corners with 6 Pb (Pb–Br–Pb 142 to 145°). That count leaves out K.", "No moments survive from a start with parallel spins.", "The band gap is indirect, from Γ to a point near k = (0.09, 0, 0.13). At their nearest, the two edges' k-points lie 0.09 Å⁻¹ apart. The least direct gap lies at Γ. Here k is in the reciprocal axes of the conventional cell."], "on_the_method": {"known_error": "On compounds with a large volume per atom in our tests, it missed measured formation enthalpies by 0.06 eV per atom and volumes by 1.7% on average. Its competing phases and elements may have used any of our builds. Put on one zero, their energies agreed within 0.13 meV per atom in nine of ten, but about one magnetic run in fifty ended in another state."}}, "run_times": {"relaxation_and_ground_state": ["The learned potential PET-MAD, first guess at the structure, which DFT may not use (10 atoms): 14 s on 4 vCPUs (Intel Xeon).", "r²SCAN+rVV10 single point, 2 runs (10 atoms): 10 s (16 k-points) and 21 s (3×3×3 k-mesh, spin-polarised) on 4 vCPUs (Intel Xeon).", "r²SCAN+rVV10 relaxation (10 atoms, 3×3×3 k-mesh, 7 steps): 22 s on 4 vCPUs (Intel Xeon).", "r²SCAN+rVV10 relaxation (10 atoms, 5×5×5 k-mesh, 2 steps): 5 s on 16 vCPUs (AMD EPYC).", "r²SCAN+rVV10 single point with band energies (10 atoms, 3×3×3 k-mesh, bands at 43 k-points): 12 s on 16 vCPUs (Intel Xeon).", "r²SCAN+rVV10 single point with band energies, 4 runs (10 atoms, 3×3×3 k-mesh): from 12 s (bands at 4 k-points) to 23 s (bands at 15 k-points) on 4 vCPUs (Intel Xeon), summing to 71 s.", "r²SCAN+rVV10+SOC single point with band energies, 2 runs (10 atoms, 16 k-points): 13 s (bands at 11 k-points) and 13 s (with a search for the band edges over many further k-points) on 16 vCPUs (Intel Xeon).", "Together these used 21 vCPU-minutes."]}}